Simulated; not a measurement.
{"formula": "Sc4Ga5Si2", "space_group": "P2/m", "property": "plasma frequency and Fermi velocity", "method": {"name": "r²SCAN", "program": "The DFT code and BoltzTraP2 26.3.1", "known_error": "In our tests on 28 metals, its plasma frequencies missed the measured ones by 13% in the median and were mostly too high, most of all in the magnets Fe and FeSn, at 1.7 and 2.6 times the measured."}, "notes": ["BoltzTraP2 interpolated the bands from 2040 irreducible k-points. The sums over the Fermi surface are at 300 K, without spin–orbit coupling. The plasma frequency is Drude's, unscreened. All electrons are taken to have one mean free path λ, which isn't calculated. Correlations that make electrons heavier are left out."], "values": {"plasma_frequency_eV": 3.65, "rms_fermi_velocity_1e5_m_per_s": 4.52, "resistivity_times_mean_free_path_1e-16_ohm_m2": 17.8, "lowest_plasma_frequency_eV": 3.25, "highest_plasma_frequency_eV": 4.07, "resistivity_times_mean_free_path_along_best_axis_1e-16_ohm_m2": 14.8, "resistivity_times_mean_free_path_along_worst_axis_1e-16_ohm_m2": 20.0}, "structure": {"cell": {"a": 6.627, "b": 3.909, "c": 7.74, "beta": 92.57}, "sites": [["Sc", "2m", 0.2617, 0, 0.5948], ["Sc", "2m", 0.2844, 0, 0.1353], ["Ga", "1b", 0, 0.5, 0], ["Ga", "2n", 0.0456, 0.5, 0.3384], ["Ga", "2n", 0.3637, 0.5, 0.8744], ["Si", "2n", 0.4163, 0.5, 0.3673]], "relaxed_in": "r²SCAN", "starting_structure": "a calculated one from the Alexandria database"}, "ground_state": {"method": "r²SCAN", "program": "dft", "energy_above_hull_meV_per_atom": 70, "magnetic_order": "none"}, "notes_on_the_results": {"notes": ["The plasma frequency is 4.07 eV at 7° from the normal to the bc plane, 3.59 at 7° from c and 3.25 along b, with a root mean square of 3.65. On their own k-mesh, these sums have 0.45 states per eV and atom at the Fermi level.", "The resistivity times λ is 14.8 × 10⁻¹⁶ Ω m² at 7° from the normal to the bc plane, 19.5 at 7° from c and 20.0 along b, with a harmonic mean of 17.8."]}, "run_times": {"this_property": ["r²SCAN single point with band energies, 7 runs (11 atoms, 224 k-points): from 10 s (bands at 105 k-points) to 47 s (bands at 2,040 k-points) on 16 vCPUs (AMD EPYC), summing to 2.1 min.", "BoltzTraP2, band interpolation and Boltzmann transport, 4 runs (11 atoms, 7 bands): from 3 s (105 irreducible k-points) to 21 s (2,040 irreducible k-points) on 4 vCPUs (AMD EPYC), summing to 35 s.", "Together these used 37 vCPU-minutes."]}}